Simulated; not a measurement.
{"material": "amorphous Al₅₃Y₃₉Si₈ oxide", "family": "amorphous high-κ oxides", "design": {"base": "Al", "second": "Y", "second_percent": 39, "third": "Si", "third_percent": 8, "fourth": null, "fourth_percent": 0, "nitrogen": 0}, "nominal_atomic_percent": {"Al": 20.87, "O": 60.63, "Si": 3.15, "Y": 15.35}, "method": "The learned potential PET-MAD-S 1.6 cooled 6 melts of about 100 atoms (starting temperature 3200 to 3900 K) at 71 to 86 K/ps, with its pressure corrected to DFT's, to 45% of their starting temperature, and then to 300 K in a few ps. r²SCAN+rVV10 then relaxed each glass's atoms and volume at 0 K. Springs kept the hot anions from pairing. So fast a quench leaves more disorder than a real glass has, and the composition may really crystallise or unmix. VASP then calculated the cells in r²SCAN+rVV10 at one k-point, without spin. A cell counts as relaxed if no force is over 0.15 eV/Å. A learned potential proposes how the ions follow a strain or a field, and directions in which it slides are pinned. That can leave one cell's modulus a fifth too high. The moduli are Voigt's averages, an upper bound. Neighbours are counted within 1.32 times the cation's usual distance to its three nearest anions, and their means are over the cations. The mean bond length averages each kind of bond's median. The formation energy is from the elements' crystals and molecules, whose runs had their own cutoff and k-meshes, with no correction. The electrons' responses are plain r²SCAN's. The spectrum is of independent electrons on a finer mesh, with the empty bands raised by HSE06's shift. Tauc's line is fitted where α is 30,000 to 200,000 per cm, and no gap is given where it ends well below the cells' lowest transitions. The index is at 633 nm, from ε∞ in a finite field, with that spectrum's dispersion.", "check_against_measurements": {"summary": "Against measurements on dense films and bulk glasses of oxides and oxynitrides, this method's mean error, and its root-mean-square error in a change, were: density 1% low and 5% (45 cases); Young's modulus 18% low and 21% (29 cases); index 1% high and 3% (34 cases); dielectric constant κ 3% low and 37% (76 cases); Tauc gap 13% low and 23% (31 cases, and 1 with no value). Over amorphous materials of all sorts, they were 1% high and 2% for 50 bond lengths, and 1% high and 13% for 53 coordination numbers. No formation energy or thermal conductivity was compared.", "properties": {"density": {"bar": "met", "least_change_taken_as_resolved": "12%"}, "Young's modulus": {"bar": "missed, with an error in a change of 21% (23% among films), against a bar of 11% and 64% for predicting no change", "least_change_taken_as_resolved": "26%"}, "refractive index": {"bar": "missed, with an error in a change of 4.1% among films, against a bar of 3.5% and 19% for predicting no change", "least_change_taken_as_resolved": "7%"}, "dielectric constant κ": {"bar": "missed, with an error in a change of 37% (45% among films), against a bar of 15% and 90% for predicting no change", "least_change_taken_as_resolved": "57%"}, "Tauc gap": {"bar": "missed, with an error in a change of 23%, against a bar of 9% and 39% for predicting no change", "least_change_taken_as_resolved": "26%"}, "mean bond length": {"bar": "missed, with an error in a change of 2.7% among films, against a bar of 2% and 22% for predicting no change", "least_change_taken_as_resolved": "4%"}, "mean coordination number": {"bar": "missed, with an error in a change of 13% (15% among films), against a bar of 10% and 69% for predicting no change", "least_change_taken_as_resolved": "17%"}}}, "density_g_per_cm3": {"mean": 3.961, "standard_error": 0.042, "cells": 6}, "youngs_modulus_gpa": {"mean": 118.197, "standard_error": 5.874, "cells": 6}, "refractive_index": {"mean": 1.784, "standard_error": 0.009, "cells": 4}, "static_dielectric_constant": {"mean": 11.815, "standard_error": 0.677, "cells": 4}, "tauc_gap_ev": {"mean": 5.764, "standard_error": 0.083, "cells": 4}, "mean_coordination": {"mean": 5.285, "standard_error": 0.061, "cells": 6}, "mean_bond_length_angstrom": {"mean": 2.041, "standard_error": 0.006, "cells": 6}, "formation_energy_ev_per_atom": {"mean": -3.457, "standard_error": 0.003, "cells": 6}, "reuss_lower_bound_on_youngs_modulus_gpa": 105.072, "neighbours": {"Al": {"O": {"number": 4.464, "median_distance_angstrom": 1.793}}, "O": {"Al": {"number": 1.541, "median_distance_angstrom": 1.793}, "Si": {"number": 0.21, "median_distance_angstrom": 1.63}, "Y": {"number": 1.68, "median_distance_angstrom": 2.32}}, "Si": {"O": {"number": 4.0, "median_distance_angstrom": 1.63}}, "Y": {"O": {"number": 6.681, "median_distance_angstrom": 2.32}}}, "spectrum": {"note": "Near and below the gap it includes the defect states that so fast a quench leaves.", "photon_energy_ev": [4.8, 5.3, 5.8, 6.3, 6.8, 7.3, 7.8, 8.3, 8.8], "epsilon_2": [0.0, 0.01, 0.061, 0.177, 0.394, 0.9, 1.653, 2.462, 3.05]}, "notes_on_the_results": {"remarks": ["HSE06's highest filled and lowest empty levels at Γ, which may be a defect's, lie 5.24, 5.36, 5.20, 5.20 eV apart in the cells. It puts the six levels on each side of the gap 1.15 eV further apart, on average, than r²SCAN does.", "Tauc's line is fitted to the cells' mean r²SCAN spectrum of independent electrons, raised by that much, where α is 30,000 to 200,000 cm⁻¹. α first reaches 10,000 cm⁻¹ at 5.85 eV and 100,000 cm⁻¹ at 7.10 eV.", "The cells' own indices are 1.795, 1.767, 1.772, 1.803, and those cells' mean density is 3.950 g/cm³."]}, "run_times": ["melt and quench on the learned potential PET-MAD-S 1.6 (with VASP's single points, to correct its pressure), 6 runs (99 to 102 atoms): 4,190 to 6,581 s each on 4 vCPUs (AMD EPYC).", "r²SCAN+rVV10 relaxation in VASP, 6 runs (99 to 102 atoms): 273 to 802 s each on 16 vCPUs (AMD EPYC, Intel Xeon).", "r²SCAN response to a field in VASP, 4 runs (99 atoms): 896 to 1,174 s each on 16 vCPUs (AMD EPYC, Intel Xeon).", "r²SCAN+rVV10 force constants in VASP, 4 runs (99 atoms): 344 to 936 s each on 16 vCPUs (AMD EPYC, Intel Xeon).", "r²SCAN+rVV10 elastic constants in VASP, 6 runs (99 to 102 atoms): 558 to 1,536 s each on 16 vCPUs (AMD EPYC).", "HSE06 levels in VASP, 4 runs (99 atoms): 127 to 253 s each on 16 vCPUs (AMD EPYC).", "r²SCAN optical spectrum in VASP, 4 runs (99 atoms): 416 to 869 s each on 16 vCPUs (AMD EPYC, Intel Xeon)."]}